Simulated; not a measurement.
{"formula": "Sc5ZrPd6", "space_group": "Immm", "property": "optical response and colour of a metal", "method": {"name": "r²SCAN", "program": "dft", "known_error": "In our tests on 21 metals, its reflectance near 633 nm missed the measured one by 4 percentage points in the median, but by 19 to 28 in copper, TiN and AuAl₂, and in an earlier test by 38 in VN."}, "notes": ["The spectrum is that of independent particles, without local fields or spin–orbit coupling. The free electrons' damping isn't calculated, but taken as 0.1 eV. The transitions between bands are smeared by 0.1 eV, and their lifetimes, which would smooth peaks and dips, are left out.", "A reflectance is a flat surface's at normal incidence, and the colour is that of its mirror reflection in daylight. They and ε are means over polarisations. The film is free-standing and has that mean ε, and the sunlight is AM1.5G. The sphere is far smaller than the wavelength, and a value for a range is a mean over photon energy. The dip is the lowest clear local minimum from 390 to 750 nm, and its place is only rough.", "The lowest plasmon is taken as the first energy at which ε₁ rises through zero with an ε₂ under 2, or under 5 if that zero is sharp. The strongest peak of energy loss can lie far higher. Over 8 eV ε₁ often grazes zero, so the plasmon can be many eV wide, and another zero could have counted. Its energy hasn't been tested against measurement."], "structure": {"cell": {"a": 4.675, "b": 6.615, "c": 14.019}, "sites": [["Sc", "2a", 0, 0, 0], ["Sc", "4i", 0, 0, 0.3303], ["Sc", "4j", 0.5, 0, 0.1659], ["Zr", "2d", 0.5, 0, 0.5], ["Pd", "4h", 0, 0.243, 0.5], ["Pd", "8l", 0, 0.253, 0.1648]], "relaxed_in": "r²SCAN", "starting_structure": "a calculated one from the Alexandria database"}, "values": {"unscreened_plasma_energy_of_free_electrons_eV": 5.44, "least_unscreened_plasma_energy_over_polarisations_eV": 5.09, "polarisation_of_plasmon_and_onset": "none, as they are those of the mean ε", "lowest_plasmon_eV": 10.9, "interband_onset_eV": null, "reflectance_percent": {"450 nm": 22, "550 nm": 43, "633 nm": 58, "650 nm": 61}, "permittivity_at_633_nm": {"ε1": -5.2, "ε2": 6.2}, "dip_in_reflectance": {"wavelength_nm": 440, "reflectance_percent": 22}, "interband_ε2": {"0.5 eV": 26, "0.75 eV": 11, "1 eV": 14, "1.25 eV": 14, "1.5 eV": 9.3, "2 eV": 5.6, "3 eV": 4.9, "5 eV": 14}, "plasmonic_quality_−ε1/ε2_at_633_nm": 0.85, "colour_CIELAB": {"L*": 71, "a*": 9, "b*": 28, "C*": 29}, "sunlight_absorbed_by_an_opaque_piece_percent": 39, "daylight_through_a_10_nm_film_percent": 59, "width_of_hyperbolic_range_eV": 0.0, "absorption_of_a_small_sphere_in_water_um2_per_um3": {"400 to 700 nm": 29, "700 to 1350 nm": 6.6}, "mean_interband_ε2_from_800_to_2500_nm": 13}, "ground_state": {"method": "r²SCAN", "program": "dft", "energy_above_hull_meV_per_atom": 20, "magnetic_order": "none"}, "notes_on_the_results": {"notes": ["The free electrons' plasma energy is 5.44 eV (5.6 along a, 5.6 along b and 5.1 along c). The mean ε₁ first rises through zero at 2.42 eV, but with an ε₂ of 4.3 that is too damped to count as a plasmon. With such a loss a zero counts only if its width is under a fifth of its energy, and this one's width is 0.68 eV. The lowest zero that is sharp, or has little loss, is the plasmon at 10.90 eV.", "Up to 8 eV, the mean ε₂ of the transitions between bands has local peaks of 16 at 1.1 eV, 17 at 4.6 eV and 4.6 at 7.4 eV. It is already over 1 at 0.3 eV, the lowest energy that is looked at, so no onset is given. A clear window, in which it stays under 1 just above the plasmon, is looked for only where the plasmon lies under 5 eV.", "Between 0.5 and 5 eV, a small sphere of it in water absorbs with its most prominent peak at 2.28 eV, where its cross-section for each volume is 46 μm² per μm³ and ε is −1.9 + 4.7i. The sphere's plasmon needs ε₁ near −3.5 and a small ε₂."]}, "run_times": {"this_property": ["r²SCAN single point with independent-particle optics (12 atoms, 243 k-points, 214 bands, k·p interpolation between the k-points): 3.2 min on 4 vCPUs (AMD EPYC)."]}}